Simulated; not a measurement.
{"formula": "CoPO4", "space_group": "I-4", "property": "effective masses", "method": {"name": "r²SCAN+U without spin–orbit coupling or phonons, as the bare bands' conductivity masses, averaged over each edge's carriers at 300 K", "program": "The DFT code and BoltzTraP2 26.3.1"}, "notes": ["A carrier's mass is the harmonic mean over directions.", "The distance to the next band is the least at one k-point, among the states within 0.1 eV of the edge.", "The moments are held in their order, which a real crystal may have lost at 300 K. Another order, even of nearly the same energy, can halve or double a heavy mass.", "Values are capped at 50 mₑ. A heavier mass is only rough, and the interpolation's noise can make it far too light.", "These masses can depend strongly on the U, and with the same U two codes differed by a quarter in one of our tests. Real carriers in such a crystal may hop as small polarons, which are left out.", "The remaining notes are on the crystal's structure and ground state.", "In our tests on oxides, the gap in r²SCAN with a U missed measured ones by 0.5 eV on average, and was about as often too wide as too narrow.", "r²SCAN+U can choose the wrong magnetic order, or give one to a crystal that really has none."], "caution": "Some of these results are doubtful; see the notes after them.", "values": {"electron_mass_mₑ": 9.6, "electron_masses_by_direction_mₑ": {"in the ab plane": 6.4, "along c": "over 50"}, "electron_density_of_states_mass_mₑ": 8.9, "effective_density_of_conduction_states_at_300_K_per_cm3": 6.7e+20, "distance_to_the_next_conduction_band_of_its_spin_eV": 0.88, "hole_mass_mₑ": 4.2, "hole_masses_by_direction_mₑ": {"in the ab plane": 5.9, "along c": 2.7}, "hole_density_of_states_mass_mₑ": 4.3, "effective_density_of_valence_states_at_300_K_per_cm3": 2.2e+20, "distance_to_the_next_valence_band_of_its_spin_eV": 0.2}, "structure": {"cell": {"a": 4.818, "c": 7.911}, "sites": [["Co", "2a", 0, 0, 0], ["P", "2c", 0, 0.5, 0.25], ["O", "8g", 0.1359, 0.2743, 0.1404]], "relaxed_in": "r²SCAN+U (U = 2.3 eV on Co)", "starting_structure": "a calculated one from the Open Quantum Materials Database"}, "ground_state": {"method": "r²SCAN+U", "program": "dft", "energy_above_hull_meV_per_atom": 63, "magnetic_order": "antiferromagnetic"}, "notes_on_the_results": {"notes": ["Electrons: 6.42 mₑ in the ab plane and 1100 along c, with a harmonic mean of 9.61. Their density-of-states mass, with all bands and valleys, is 8.89 mₑ. At the edge's own wavevector, the next band of its spin lies 1.09 eV higher. Among the states within 0.1 eV of the edge, that vertical distance falls to about 0.88 eV.", "The gap of these bands, 1.60 eV, is well under HSE06's, 3.06, but HSE06 can overstate the gaps of such compounds, so either may be the nearer.", "The magnetic cell is twice as large as the crystal's primitive cell. That folds the bands, so the next band can be the same one, brought from another wavevector.", "The remaining notes are on the crystal's structure and ground state.", "Another structure of this formula, one from the Materials Project in space group Cmcm, lies 48 meV per atom below the crystal.", "Another structure of this formula, one from the Materials Project in space group Pnma, lies 41 meV per atom below the crystal."], "on_the_method": {"known_error": "We have no test on magnets or on bands as narrow as its electrons' and holes', whose masses depend strongly on the functional and the U, and whose real carriers often hop as small polarons."}}, "run_times": {"this_property": ["r²SCAN+U single point with band energies, 4 runs (12 atoms, 216 k-points, spin-polarised): from 16 s (bands at 51 k-points) to 53 s (bands at 320 k-points) on 16 vCPUs (Intel Xeon), summing to 2.4 min.", "BoltzTraP2, band interpolation and Boltzmann transport (12 atoms, 8 bands, 203 irreducible k-points): 5 s on 4 vCPUs (AMD EPYC).", "Together these used 39 vCPU-minutes."]}}